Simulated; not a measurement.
{"formula": "Mg14CrVO16", "space_group": "P4/mmm", "property": "orbital make-up of the electronic states", "method": {"name": "r²SCAN+U (U = 1 eV on Cr and 1 eV on V), with Löwdin's projections of the states", "program": "our DFT code", "known_error": "In our tests on eleven compounds of Cr to Ni, VASP's U, which acts on other orbitals than our DFT code's, gave the d states 1 to 9 points more of the valence edge, in one made the lowest empty state another band's, and moved the d states' centre up by up to 0.4 eV and the anion's p down by up to 0.6 in the five where those were compared, while another choice of orbitals often changes a share by 10 to 60% of itself."}, "notes": ["Our DFT code projects the states on free atoms' orbitals, made orthogonal by Löwdin's method, and our own script averages over energy, so counts and shares are approximate.", "A shell's centre is the mean energy of the middle 80% of its filled states, over all its element's atoms, and its marks are the means around their 10% and 90% points. Its count includes its share of the bonds, so a formally empty shell has one too.", "What a shell has below the lowest energy that is counted, as in the 2s bands of N, O and F, is left out, so its count can be short.", "Energies are from the valence-band top, and states are counted down to −12 eV. A shell may have gaps between its marks, so its centre is a mean and needn't be a level. Weight in a distant band can pull a mark far out, and the centre too.", "The U lowers the filled states of the shell that it acts on and raises the empty ones, so these figures depend on its size.", "The shares of the highest filled and the lowest empty state are means over any states that are degenerate with them. Those within 0.3 eV can differ, since a flatter band nearby can outweigh that state.", "The rest of the states lies in shells that aren't named, such as most elements' outer s, or in no orbital, as between the atoms. Most metals' empty p shells aren't projected on, so their neighbours' counts and shares take in part of that weight.", "The remaining notes are on the crystal's structure and ground state.", "In our tests on oxides, the gap in r²SCAN with a U missed measured ones by 0.5 eV on average, and was about as often too wide as too narrow.", "r²SCAN+U can choose the wrong magnetic order, or give one to a crystal that really has none."], "caution": "The crystal's structure or ground state is in some doubt; see the notes after the results.", "structure": {"cell": {"a": 8.494, "c": 4.191}, "sites": [["Mg", "2e", 0, 0.5, 0.5], ["Mg", "4k", 0.2503, 0.2503, 0.5], ["Mg", "4l", 0.2537, 0, 0], ["Mg", "4n", 0.2495, 0.5, 0], ["Cr", "1b", 0, 0, 0.5], ["V", "1d", 0.5, 0.5, 0.5], ["O", "1a", 0, 0, 0], ["O", "1c", 0.5, 0.5, 0], ["O", "2f", 0, 0.5, 0], ["O", "4j", 0.2497, 0.2497, 0], ["O", "4m", 0.2582, 0, 0.5], ["O", "4o", 0.2465, 0.5, 0.5]], "relaxed_in": "r²SCAN+U (U = 1 eV on Cr and 1 eV on V)", "starting_structure": "a calculated one from the Materials Project"}, "values": {"filled_shells": {"Cr 3d": {"electrons_per_atom": 4.5, "centre_eV": -2.79, "lower_mark_eV": -6.8, "upper_mark_eV": -0.2}, "V 3d": {"electrons_per_atom": 3.6, "centre_eV": -1.68, "lower_mark_eV": -6.5, "upper_mark_eV": -0.6}, "O 2p": {"electrons_per_atom": 5.5, "centre_eV": -5.61, "lower_mark_eV": -7.5, "upper_mark_eV": -4.3}}, "shares_within_0.3_eV_of_the_valence_band_top_percent": {"Cr 3d": 70, "O 2p": 23, "the rest": 6}, "shares_within_0.3_eV_of_the_conduction_band_bottom_percent": {"Cr 3d": 79, "O 2p": 13, "the rest": 8}, "shares_of_the_highest_filled_state_percent": {"Cr 3d": 71, "O 2p": 24, "the rest": 5}, "shares_of_the_lowest_empty_state_percent": {"Cr 3d": 81, "O 2p": 9, "the rest": 10}}, "ground_state": {"method": "r²SCAN+U", "program": "our DFT code", "energy_above_hull_meV_per_atom": 45, "magnetic_order": "antiferromagnetic"}, "notes_on_the_results": {"notes": ["The remaining notes are on the crystal's structure and ground state.", "The lowest calculated mixture of competing phases rests on the fitted energy of Cr, with which that metal's compounds are usually off by 0.1 eV for each of its atoms, and seldom by over 0.3. Alloys and other metal-rich compounds of Cr are left out in r²SCAN+U, and one of them might lower the mixture.", "The electrons with a U may settle in several states, and this is the lowest that a search found in this cell."]}, "run_times": {"this_property": ["Our DFT code, r²SCAN+U single point with density of states (64 atoms, 3×3×3 k-mesh, 7×7×7 k-mesh for the density of states, spin-polarised): 2.0 min on 16 vCPUs (AMD EPYC)."]}}